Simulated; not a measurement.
{"formula": "YScCr2O6", "space_group": "R3", "property": "dielectric response", "method": {"name": "r²SCAN+U (U = 1 eV on Cr) finite displacements for the vibrations and the Born charges, by forces and Berry phases, and HSE06 perturbation theory for the electronic permittivity, at 0 K, in its magnetic order", "program": "dft", "known_error": "In our tests of this method on magnetic insulators in which HSE06 gave a value, most of them with a U, the electronic permittivity was typically 5% from the measured one (12 crystals, whose mean errors reached 10%), and the static one typically 7% (15, many measured at room temperature, whose mean errors reached 21%)."}, "notes": ["The indices and the reflectance, at normal incidence, hold well below the gap and above the vibrations, and the polarisability is by Clausius and Mossotti's relation. A single permittivity is a mean over directions, and the single index and the reflectance follow from the mean electronic permittivity. The principal indices are listed lowest first, and the birefringence is their spread.", "Tensors have x along a and y in the plane of a and b, and a Born tensor is that of the atom at its site's listed position, with a row for each direction of the field. An element's sites are numbered in the structure's order.", "The listed frequencies are harmonic, at Γ and transverse, with each degenerate set given once. Stability away from Γ wasn't calculated.", "The static permittivity is for a cell that keeps its shape, so it leaves out any part from a piezoelectric strain.", "The remaining notes are on the crystal's structure and ground state.", "In our tests on oxides, the gap in r²SCAN with a U missed measured ones by 0.5 eV on average, and was about as often too wide as too narrow.", "r²SCAN+U can choose the wrong magnetic order, or give one to a crystal that really has none."], "caution": "Some of these results are doubtful; see the notes after them.", "values": {"static_permittivity": 14.2, "electronic_permittivity": 4.59, "ionic_permittivity": 9.6, "refractive_index": 2.14, "principal_refractive_indices": [2.114, 2.157, 2.157], "birefringence": 0.043, "reflectance_below_the_gap": 0.132, "electronic_polarisability_Å3_per_formula_unit": 14.2, "static_permittivity_tensor": [[13.7, 0, 0], [0, 13.7, 0], [0, 0, 15.2]], "electronic_permittivity_tensor": [[4.65, 0, 0], [0, 4.65, 0], [0, 0, 4.47]], "born_charges_e": [{"site": "Y", "mean": 3.94, "tensor": [[4.12, -0.11, 0], [0.11, 4.12, 0], [0, 0, 3.57]]}, {"site": "Sc", "mean": 3.81, "tensor": [[3.99, 0.04, 0], [-0.04, 3.99, 0], [0, 0, 3.46]]}, {"site": "Cr1", "mean": 3.31, "tensor": [[3.21, -0.22, 0], [0.22, 3.21, 0], [0, 0, 3.52]]}, {"site": "Cr2", "mean": 3.28, "tensor": [[3.39, 0.24, 0], [-0.24, 3.39, 0], [0, 0, 3.06]]}, {"site": "O1", "mean": -2.35, "tensor": [[-2.43, -0.19, 0.72], [-0.27, -2.38, -0.06], [0.81, -0.1, -2.23]]}, {"site": "O2", "mean": -2.43, "tensor": [[-2.78, -0.25, 0.44], [-0.2, -2.21, 0.6], [0.46, 0.7, -2.3]]}], "infrared_active_frequencies_cm-1": [173, 208, 255, 277, 295, 338, 359, 378, 390, 406, 434, 462, 495, 515, 545, 575, 577, 693], "permittivity_that_each_adds": [0.84, 0.89, 0.75, 0.94, 0.02, 0.38, 0.79, 0.07, 0.02, 0.1, 0.49, 2.94, 0.33, 0.54, 0.31, 0.06, 0.11, 0.01], "other_optical_frequencies_cm-1": [], "highest_polar_longitudinal_frequency_cm-1": 737}, "structure": {"cell": {"a": 5.29, "c": 13.541}, "sites": [["Y", "3a", 0, 0, 0], ["Sc", "3a", 0, 0, 0.4866], ["Cr", "3a", 0, 0, 0.2746], ["Cr", "3a", 0, 0, 0.7774], ["O", "9b", 0.0134, 0.3824, 0.5343], ["O", "9b", 0.0201, 0.607, 0.0373]], "relaxed_in": "r²SCAN+U (U = 1 eV on Cr)", "starting_structure": "a calculated one from the Alexandria database"}, "ground_state": {"method": "r²SCAN+U", "program": "dft", "energy_above_hull_meV_per_atom": 63, "magnetic_order": "antiferromagnetic"}, "notes_on_the_results": {"notes": ["Those differ slightly, which adds to the error of any difference between the runs, and can by itself fail a check.", "Perturbation theory here doesn't take r²SCAN with spin, so the electronic permittivity is HSE06's, on the same structure. The field's k-mesh was a little too coarse. So HSE06's response is corrected by half of the change that PBEsol+U shows from that mesh to a converged one, since HSE06's electronic permittivity changed by about that share in our tests. Uncorrected, the mean electronic permittivity is 4.55.", "Of the 9.60 that the ions add to the mean permittivity, 2.94 comes from the vibration at 462 cm⁻¹ (kinetic energy 75% O and 20% Cr), 0.94 from that at 277 cm⁻¹ (59% Sc, 25% Cr and 15% O) and 0.89 from that at 208 cm⁻¹ (58% Y, 25% O and 10% Cr). The lowest vibration that adds 0.1 or more is at 173 cm⁻¹ (70% Y, 12% Cr and 12% O), and adds 0.84. The polar vibrations' mean frequency, weighted by what each adds and taken over inverse squares, is 303 cm⁻¹.", "The lowest optical vibration's kinetic energy is 70% Y, 12% Cr and 12% O, and the highest one's 100% O.", "For comparison, the crystal was relaxed again and calculated wholly in PBEsol, with a U of 2.8 eV on Cr. Its volume there is 1.2% smaller. Its gap on the k-mesh is then 2.72 eV. That gives a mean electronic permittivity of 5.56 and a static one of 15.0, with the lowest vibration at 173 cm⁻¹. That relaxation, and any run in PBEsol with phonons or Berry phases, count in this record's times, but not in its values."]}, "run_times": {"this_property": ["r²SCAN+U finite-difference Γ-point phonons with their ground state (20 atoms, 49 k-points, spin-polarised): 5.9 min on 16 vCPUs (Intel Xeon).", "r²SCAN+U single point with Berry-phase polarisation, 21 runs (20 atoms, 5×5×5 k-mesh, spin-polarised): 14 to 69 s each on 16 vCPUs, summing to 16 min.", "HSE06 single point (20 atoms, 16 k-points, spin-polarised): 28 s on 16 vCPUs (Intel Xeon).", "HSE06 DFPT permittivity and Born charges with their ground state (20 atoms, 16 k-points, spin-polarised): 14 min on 16 vCPUs (Intel Xeon).", "PBEsol+U single point (20 atoms, 49 k-points, spin-polarised): 16 s on 4 vCPUs (Intel Xeon).", "PBEsol+U single point, 2 runs (20 atoms, 196 k-points, spin-polarised): 12 to 17 s each on 16 vCPUs.", "PBEsol+U single point with band energies, 6 runs (20 atoms, 196 k-points, spin-polarised): from 13 s (bands at 15 k-points) to 21 s (bands at 48 k-points) on 16 vCPUs (Intel Xeon), summing to 1.7 min.", "PBEsol+U DFPT permittivity and Born charges with their ground state (20 atoms, 16 k-points, spin-polarised): 51 s on 16 vCPUs (Intel Xeon).", "PBEsol+U DFPT permittivity and Born charges with their ground state (20 atoms, 64 k-points, further k-points of its own for the field's response, spin-polarised): 36 s on 16 vCPUs (Intel Xeon).", "PBEsol+U relaxation (20 atoms, 49 k-points, spin-polarised, 5 steps): 9 s on 16 vCPUs (Intel Xeon).", "PBEsol+U DFPT Γ-point phonons, permittivity and Born charges with their ground state (20 atoms, 75 k-points, further k-points of its own for the field's response, spin-polarised): 2.2 min on 16 vCPUs (Intel Xeon).", "Together these used 11 vCPU-hours."]}}